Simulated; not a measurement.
{"formula": "La12Fe3In2", "space_group": "I4/mmm", "property": "magnetic ground state among collinear orders", "method": {"name": "r²SCAN", "program": "dft", "known_error": "On metals of V to Ni other than oxides and halides in our tests, it told rightly whether a magnet has a net moment or is an antiferromagnet in 82 of 96, made strong magnets' net moments 14% too large on average, and gave moments to 13 of 22 that have no magnetic order. Its competing phases and elements may have used any of our builds. Put on one zero, their energies agreed within 0.13 meV per atom in nine of ten, but about one magnetic run in fifty ended in another state."}, "notes": ["The moments are spins alone, and a site's is that within a sphere whose radius is about 0.4 of its atom's shortest bond.", "A label such as La1 counts that element's sites, in the structure's order.", "r²SCAN puts the magnetic metals Cr, Fe and Co too low in energy beside many of their compounds, so one that has been made can seem unstable, most of all where that element is among its competing phases.", "Plain r²SCAN's moments in the antiferromagnetic metals that we tested were about right where the measured ones are large, but 1 to 2 μB too high where those are about 2 μB or less. Plain r²SCAN also gives moments, small or large, to many metals that have no magnetic order."], "caution": "Some of these results are doubtful; see the notes after them.", "structure": {"cell": {"a": 10.14, "c": 10.599}, "sites": [["La", "8h", 0.3086, 0.3086, 0], ["La", "16n", 0, 0.2428, 0.1944], ["Fe", "2a", 0, 0, 0], ["Fe", "4e", 0, 0, 0.3853], ["In", "4c", 0, 0.5, 0]], "relaxed_in": "r²SCAN", "starting_structure": "a guess, made by putting other elements into another crystal's structure, and relaxing or resizing it with learned potentials"}, "values": {"magnetic_order": "antiferromagnetic", "kind_of_order_is_decided_in_this_method": true, "net_moment_μB_per_formula_unit": 0.0, "site_moments_μB": {"La1": [0.16, -0.16], "La2": [0.21, -0.21], "Fe1": [2.93, -2.93], "Fe2": [2.6, -2.6]}, "list_of_orders": [{"order": "the ground state's order (spins opposed in none of the Fe2–Fe2 pairs at 2.39 Å, none of the Fe1–Fe2 pairs at 4.06 Å and all at 7.30 Å)", "energy_meV_per_magnetic_atom": -49}, {"order": "spins opposed in none of the Fe2–Fe2 pairs at 2.39 Å, none of the Fe1–Fe2 pairs at 4.06 Å and half at 7.30 Å", "energy_meV_per_magnetic_atom": -45}, {"order": "parallel spins", "energy_meV_per_magnetic_atom": 0}, {"order": "spins opposed in all of the Fe2–Fe2 pairs at 2.39 Å, half of the Fe1–Fe2 pairs at 4.06 Å and half at 7.30 Å", "energy_meV_per_magnetic_atom": 146}]}, "ground_state": {"method": "r²SCAN", "program": "dft", "energy_above_hull_meV_per_atom": 101}, "notes_on_the_results": {"notes": ["By their coarse meshes of k-points, the list's energies can be several meV off.", "Spins are parallel out to 6.52 Å, and opposed in all of the Fe1–Fe2 pairs at 7.27 Å and in all of the Fe2–Fe2 pairs at 7.72 Å. The spins form alternating (100) layers, 5.1 Å apart.", "This is the lowest state found from ten collinear starts. The list's distances and energies, per Fe, are from rougher runs with fewer k-points, on the structure relaxed from parallel spins. With the two compared states relaxed and with the full k-points, this state lies 49 meV per Fe below parallel spins. The list leaves out further states, from +6.8 up."]}}